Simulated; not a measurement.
{"formula": "C12H8Cu2N4S3", "space_group": "P2/c", "property": "effective masses", "method": {"name": "r²SCAN+rVV10 without spin–orbit coupling or phonons, as the bare bands' conductivity masses, averaged over each edge's carriers at 300 K", "program": "The DFT code and BoltzTraP2 26.3.1"}, "notes": ["A carrier's mass is the harmonic mean over directions.", "The distance to the next band is the least at one k-point, among the states within 0.1 eV of the edge.", "Values are capped at 50 mₑ. A heavier mass is only rough, and the interpolation's noise can make it far too light.", "Coordinates of k are in the reciprocal axes of the conventional cell.", "The remaining notes are on the crystal's structure and ground state.", "r²SCAN+rVV10 puts Cu's and Ag's filled d levels too high, so such a compound's gap is typically 0.6 to 1.1 eV too narrow, and can close."], "caution": "Some of these results are doubtful; see the notes after them.", "structure": {"cell": {"a": 8.961, "b": 5.658, "c": 14.464, "beta": 105.74}, "sites": [["Cu", "4g", 0.3716, 0.106, 0.0117], ["C", "4g", 0.0432, 0.1271, 0.653], ["C", "4g", 0.1043, 0.3404, 0.6955], ["C", "4g", 0.1296, 0.0052, 0.1061], ["C", "4g", 0.25, 0.4105, 0.6882], ["C", "4g", 0.3272, 0.2672, 0.6389], ["C", "4g", 0.3382, 0.4064, 0.4236], ["N", "4g", 0.2693, 0.0622, 0.5976], ["N", "4g", 0.3209, 0.4066, 0.954], ["H", "4g", 0.0702, 0.0649, 0.845], ["H", "4g", 0.0852, 0.1712, 0.072], ["H", "4g", 0.3029, 0.426, 0.2201], ["H", "4g", 0.4402, 0.3176, 0.6314], ["S", "2e", 0, 0.4669, 0.25], ["S", "4g", 0.3678, 0.1445, 0.3826]], "relaxed_in": "r²SCAN+rVV10", "starting_structure": "a measured one from the Crystallography Open Database"}, "values": {"electron_mass_mₑ": 5.9, "electron_masses_by_direction_mₑ": {"at 2° from a": 2.8, "at 2° from the normal to the ab plane": 11, "along b": 20}, "electron_mass_within_layers_mₑ": 5.9, "electron_density_of_states_mass_mₑ": 6.7, "effective_density_of_conduction_states_at_300_K_per_cm3": 4.3e+20, "conduction_bottom_at": "zone-boundary point k = (0, 0.5, 0)", "distance_to_the_next_conduction_band_eV": 0.0, "hole_mass_mₑ": 5.1, "hole_masses_by_direction_mₑ": {"along b": 2.1, "at 2° from a": 11, "at 2° from the normal to the ab plane": "over 50"}, "hole_mass_within_layers_mₑ": 3.6, "hole_density_of_states_mass_mₑ": 5.9, "effective_density_of_valence_states_at_300_K_per_cm3": 3.6e+20, "valence_top_at": "zone-boundary point k = (0, 0.5, 0)", "distance_to_the_next_valence_band_eV": 0.0}, "ground_state": {"method": "r²SCAN+rVV10", "program": "dft", "energy_above_hull_meV_per_atom": 256, "magnetic_order": "none"}, "notes_on_the_results": {"notes": ["Holes, whose edge lies at the zone-boundary point k = (0, 0.5, 0): 2.08 mₑ along b, 11.1 at 2° from a and 60 at 2° from the normal to the ab plane, with a harmonic mean of 5.11. Within the layers the mass runs from 2.08 mₑ along b to 14.1 at 15° from [10−1], with a harmonic mean of 3.63. Their density-of-states mass, with all bands and valleys, is 5.93 mₑ. At the edge's own wavevector, the next band lies 0.03 eV lower. Among the states within 0.1 eV of the edge, that vertical distance falls to zero.", "The gap of these bands, 1.42 eV, is well under HSE06's with spin–orbit coupling, 2.47, so their edges may be other states than the real ones, or have other shapes.", "The remaining notes are on the crystal's structure and ground state.", "Its volume ends 7% smaller than in the measured structure from which it began. The calculation leaves out thermal and zero-point expansion."], "on_the_method": {"known_error": "We have no test on bands as narrow as its electrons' and holes', whose masses depend strongly on the functional, and whose real carriers often hop as small polarons."}}, "run_times": {"this_property": ["r²SCAN+rVV10 single point with band energies, 5 runs (58 atoms, 12 k-points): from 18 s (bands at 28 k-points) to 71 s (bands at 320 k-points) on 16 vCPUs (AMD EPYC), summing to 3.8 min.", "BoltzTraP2, band interpolation and Boltzmann transport (58 atoms, 10 bands, 254 irreducible k-points): 4 s on 4 vCPUs (Intel Xeon).", "Together these used 61 vCPU-minutes."]}}